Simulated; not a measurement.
{"formula": "Sr3Gd4O9", "space_group": "R3", "property": "relaxed structure and formation energy", "method": {"name": "r²SCAN", "program": "dft", "known_error": "On oxides and halides in our tests, it missed measured formation enthalpies by 0.07 eV per atom and volumes by 1% on average. Its competing phases and elements may have used any of our builds. Put on one zero, their energies agreed within 0.13 meV per atom in nine of ten, but about one magnetic run in fifty ended in another state."}, "notes": ["The hull is built from a list of measured and predicted phases of these elements, in the same method. Most of those were relaxed by a learned potential and then loosely by DFT, which in a few left the potential's cell as it was.", "A label such as Sr1 counts that element's sites, in the structure's order.", "Our list of phases has no other structure of this formula, so none was compared.", "The gap in r²SCAN is typically 20 to 30% too narrow, by our tests.", "r²SCAN can choose the wrong magnetic order, or give one to a crystal that really has none."], "caution": "Some of these results are doubtful; see the notes after them.", "values": {"formation_energy_eV_per_atom": -3.367, "energy_above_hull_meV_per_atom": 75, "cohesive_energy_eV_per_atom": 6.31, "band_gap_eV": 3.57, "gap_is_direct": false, "least_direct_gap_eV": 3.63, "density_g_per_cm3": 6.43, "volume_Å3_per_atom": 16.73, "magnetic_order": "ferrimagnetic", "kind_of_order_is_decided_in_this_method": false, "net_moment_μB_per_formula_unit": 0.0, "dimensions_of_bonding": 3, "is_polar": true, "nearest_neighbours_Å": {"Gd–O": 2.22, "Sr–O": 2.45}, "neighbours": {"Sr1 and Sr2": "6 O at 2.50 to 2.72 Å", "Sr3": "6 O (3 at 2.45 and 3 at 2.91 Å)", "Gd1 and Gd2": "6 O at 2.25 to 2.41 Å", "Gd3": "6 O (3 at 2.22 and 3 at 2.59 Å) [GdO₆ trigonal prism]", "Gd4": "6 O (3 at 2.27 and 3 at 2.30 Å) [GdO₆ octahedron, angles 85 to 92°]", "O1": "3 Gd (1 at 2.22, 1 at 2.38 and 1 at 2.41 Å) and 1 Sr at 2.50 Å", "O2": "2 Gd at 2.25 and 2.27 Å and 3 Sr (1 at 2.45 and 2 at 2.72 Å)", "O3": "3 Gd (1 at 2.25, 1 at 2.30 and 1 at 2.59 Å) and 2 Sr at 2.52 and 2.91 Å"}, "shortest_distances_of_other_pairs_Å": {"Gd–Gd": 3.23, "Sr–Gd": 3.3, "Sr–Sr": 3.78}, "lowest_mixture_of_other_formulas": [{"formula": "SrGd2O4", "space_group": "Pnma", "share_of_atoms": 0.875, "formation_energy_eV_per_atom": -3.509, "structure_is_from": "the Materials Project"}, {"formula": "SrO", "space_group": "Fm-3m", "share_of_atoms": 0.125, "formation_energy_eV_per_atom": -2.976, "structure_is_from": "the Materials Project"}], "energy_above_that_mixture_meV_per_atom": 75}, "structure": {"cell": {"a": 6.008, "c": 25.688}, "sites": [["Sr", "3a", 0, 0, 0], ["Sr", "3a", 0, 0, 0.1771], ["Sr", "3a", 0, 0, 0.5693], ["Gd", "3a", 0, 0, 0.3076], ["Gd", "3a", 0, 0, 0.4333], ["Gd", "3a", 0, 0, 0.7433], ["Gd", "3a", 0, 0, 0.8717], ["O", "9b", 0.0201, 0.6239, 0.0361], ["O", "9b", 0.0665, 0.3369, 0.9226], ["O", "9b", 0.0713, 0.732, 0.4825]], "relaxed_in": "r²SCAN", "before_relaxation": {"source": "a guess, made by putting other elements into a known structure and scaling its cell", "space_group": "R3", "cell": {"a": 6.051, "c": 24.125}, "sites": [["Sr", "3a", 0, 0, 0], ["Sr", "3a", 0, 0, 0.1666], ["Sr", "3a", 0, 0, 0.5761], ["Gd", "3a", 0, 0, 0.3039], ["Gd", "3a", 0, 0, 0.4252], ["Gd", "3a", 0, 0, 0.7429], ["Gd", "3a", 0, 0, 0.8647], ["O", "9b", 0.018, 0.5963, 0.0311], ["O", "9b", 0.0944, 0.3356, 0.917], ["O", "9b", 0.0957, 0.7489, 0.4731]]}}, "notes_on_the_results": {"notes": ["DFT reaches this structure both by itself and after a learned potential has taken the relaxation's first steps. No distortion of lower symmetry was looked for, except any that an order of spins or orbitals brings, so the crystal may be unstable against one.", "The lowest orders that were compared lie within 1 meV per magnetic atom of each other, so in this method the crystal would order only below about 10 K, if at all, unless other pairs of spins couple more strongly.", "Through its 6 O, Sr1 shares a face with 1 Gd, edges with 3 Gd, and corners with 6 Sr (Sr–O–Sr 112 to 154°) and 6 Gd. Through their 6 O, Sr2 and Sr3 each share a face with 1 Gd, edges with 3 Sr and 3 Gd, and corners with 3 Sr (Sr–O–Sr 112 to 154°) and 6 Gd. Through its 6 O, each Gd shares faces with 0 to 1 Sr and 1 Gd, edges with 0 to 6 Sr and 0 to 3 Gd, and corners with 0 to 9 Sr and 3 to 6 Gd (Gd–O–Gd 142 to 150°).", "The formation energy is relative to fcc Sr (ferromagnetic in r²SCAN, unlike the real metal; the moments lower that metal by about 8 meV per Sr atom), ferromagnetic hcp Gd and O₂ molecules.", "The magnetic order is undecided, since the lowest states are too close to rank with confidence. Its opposed Gd moments are equal, as in an antiferromagnet, and it counts as ferrimagnetic only because no symmetry relates their sites.", "The band gap runs from the top of the valence bands at Γ in the spin of the negative moments to the bottom of the conduction bands at Γ in the other. The least direct gap within one spin lies at Γ."]}, "run_times": {"relaxation_and_ground_state": ["The learned potential PET-OMat, first guess at the structure, which DFT may not use (16 atoms): 9 s on 4 vCPUs (AMD EPYC).", "r²SCAN single point, 18 runs (spin-polarised): from 11 s (16 atoms, 32 k-points, light settings) to 21 s (16 atoms, 49 k-points) on 4 vCPUs, summing to 5.0 min.", "r²SCAN single point, 19 runs (spin-polarised): from 11 s (32 atoms, 16 k-points, light settings) to 38 s (32 atoms, 98 k-points) on 16 vCPUs, summing to 4.6 min.", "r²SCAN relaxation, 3 runs (16 atoms, spin-polarised): from 10 s (25 k-points, 2 steps) to 15 s (49 k-points, 6 steps) on 16 vCPUs (AMD EPYC), summing to 36 s.", "r²SCAN single point with band energies, 2 runs (16 atoms, 196 k-points, spin-polarised): 25 s (bands at 25 k-points) and 35 s (bands at 50 k-points) on 16 vCPUs (AMD EPYC).", "Together these used 2.0 vCPU-hours."]}}